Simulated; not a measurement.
{"formula": "Gd2Cu2In", "space_group": "P4/mbm", "property": "electric field gradients and quadrupole couplings", "method": {"name": "r²SCAN", "program": "dft", "known_error": "In our tests on 74 crystals, none a known magnet or with a U, 83 quadrupole couplings lay typically 10% from the measured ones, but small ones can be far off, and in four salts with nearly degenerate d orbitals Fe's Mössbauer splittings were mostly 1.6 to 3 times too large."}, "notes": ["The gradients are for atoms at rest. Vzz is the tensor's principal value of largest size. A coupling is the size of eQVzz/h, for the isotope's tabulated quadrupole moment Q (Stone, IAEA, INDC(NDS)-0833, 2021).", "Spin–orbit coupling is left out, which can move the gradients at and beside Gd and In. In our tests it moved some heavy elements' by next to nothing, and Bi's in Bi₂Se₃ by over half.", "The gradient at Gd is less sure than the known error says: in our tests on three metals, Gd's was 0.4 to 1.6 times the measured one.", "The gradients are those of the magnetic state, whose order, uneven filling of the orbitals or slight distortion can give a site a gradient or an asymmetry that the structure's symmetry forbids. Where it makes a site's atoms differ, the largest is given. An NQR line leaves out the hyperfine field of that order, which would split it.", "The remaining notes are on the crystal's structure and ground state.", "r²SCAN can choose the wrong magnetic order in a metal."], "caution": "Some of these results are doubtful; see the notes after them.", "values": {"sites": {"Gd": {"Vzz_1e21_V_per_m2": 5.67, "asymmetry": 0.75, "isotope": "155Gd", "quadrupole_coupling_size_MHz": 174, "highest_NQR_line_MHz": 94.9}, "Cu": {"Vzz_1e21_V_per_m2": 4.45, "asymmetry": 0.55, "Vzz_axis": "along c", "isotope": "63Cu", "quadrupole_coupling_size_MHz": 23.7, "highest_NQR_line_MHz": 12.4}, "In": {"Vzz_1e21_V_per_m2": 9.01, "asymmetry": 0.0, "isotope": "115In", "quadrupole_coupling_size_MHz": 168, "highest_NQR_line_MHz": 28.0}}}, "structure": {"cell": {"a": 7.494, "c": 3.845}, "sites": [["Gd", "4g", 0.1738, 0.6738, 0], ["Cu", "4h", 0.3809, 0.8809, 0.5], ["In", "2b", 0, 0, 0.5]], "relaxed_in": "r²SCAN", "starting_structure": "a calculated one from the Open Quantum Materials Database"}, "ground_state": {"method": "r²SCAN", "program": "dft", "energy_above_hull_meV_per_atom": 0, "magnetic_order": "ferromagnetic"}, "notes_on_the_results": {"notes": ["By Löwdin's projections, Cu's d orbitals hold 9.69 electrons, and dxy + dx²−y² − (dxz + dyz)/2 − dz² is +0.01, with z along the axis of Vzz. These counts move charge from anions to cations, so they compare only between sites with like neighbours, and to about 0.03 electron. A positive imbalance makes Vzz more positive, but uneven p orbitals, which aren't counted, often outweigh it.", "At Gd and In, a coarser mesh of k-points may change the gradient by up to a quarter, or by 0.04 × 10²¹ V/m² where it is small."]}, "run_times": {"this_property": ["r²SCAN single point with electric field gradients, 2 runs (10 atoms, spin-polarised): 76 s (882 k-points) and 1.7 min (1,792 k-points) on 16 vCPUs (AMD EPYC).", "r²SCAN single point (10 atoms, 512 k-points, spin-polarised): 55 s on 16 vCPUs (AMD EPYC).", "Together these used 63 vCPU-minutes."]}}